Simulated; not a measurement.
{"material": "amorphous Mg₂P₂O₇ on Si", "family": "amorphous insulators on silicon, germanium and other cubic channels", "design": {"channel": "Si", "host": "P", "guest": "Mg", "share": 0.5, "nitrogen": 0}, "what": "one cell of amorphous Mg₂P₂O₇", "formula": "Mg22O77P22", "method": "Quenched from the melt with the learned potential PET-MAD, which also gave the vibrations, and relaxed with its cell in r²SCAN (our DFT code). The gap with vibrations is from one snapshot, so its difference from the gap at rest is noisy. A gap is at Γ. It passes over one filled level for every 20 anions, and up to as many empty ones that are spread over fewer than ten atoms. The optical permittivity is from r²SCAN in VASP.", "check_against_measurements": {"summary": "This method failed its check, against internal photoemission from one group on 12 channels and photoemission from seven groups on silicon. Between channels, a change in the insulator's conduction edge over the channel's valence edge was 0.68 eV off (root mean square), where 0.5 was allowed and predicting no change gives 0.70. A change of insulator was 0.69 eV off for electrons, against 0.64, and 0.87 for holes, against 0.92. Without silica, both were about twice as far off as predicting no change. Against internal photoemission, the conduction edges of insulators other than silica lay 0.5 eV too low on silicon, on average, and 0.5 eV too high on germanium. Barriers for holes were 0.7 eV too high on average, and Al₂O₃'s and HfO₂'s on silicon 0.9 to 2.3 eV too high. Nine of the alloy channels weren't compared, SiGe among them. The channel's gap, which the barrier for electrons subtracts, is unchecked, as are the density, the permittivity and the bonds.", "properties": {}}, "caveats": ["By our own rule, a cell is partly crystallised if its cations' strongest Bragg peak is over half a perfect crystal's. Glassy ones have 0.15 to 0.4 of it, and some lie between.", "The hybrid's gaps of these glasses can miss those of real films by about 2 eV either way. Silica's is 9.9 eV against a measured 8.9 (Afanas'ev and Stesmans, 2000)."], "quench_ps": 14.1, "partly_crystallised": false, "density_g_cm3": 2.43, "optical_permittivity_zz": 2.224, "gap_ev": {"r2scan": 5.107, "hse06": 6.221, "dielectric_dependent_pbe0": 9.038, "dielectric_dependent_pbe0_with_vibrations": 8.589}, "cations": {"Mg": {"anions_around": 4.682, "median_bond_angstrom": 2.024}, "P": {"anions_around": 4.0, "median_bond_angstrom": 1.532}}, "largest_force_left_ev_angstrom": 0.045, "structure_from_learned_potential": {"lattice_angstrom": [[12.219, 0.0, 0.0], [0.0, 12.219, 0.0], [0.0, 0.0, 12.219]], "sites_fractional": [["O", 0.9121, 0.8392, 0.216], ["Mg", 0.1759, 0.9423, 0.3958], ["O", 0.2317, 0.8933, 0.7498], ["O", 0.2305, 0.1358, 0.7085], ["Mg", 0.939, 0.3643, 0.4642], ["O", 0.3303, 0.553, 0.5258], ["Mg", 0.7094, 0.8197, 0.5957], ["O", 0.2571, 0.891, 0.0587], ["O", 0.9579, 0.2068, 0.4593], ["Mg", 0.5773, 0.6493, 0.3035], ["O", 0.2473, 0.9536, 0.5458], ["O", 0.8587, 0.4544, 0.9328], ["O", 0.4924, 0.2709, 0.2802], ["O", 0.3903, 0.9959, 0.6797], ["O", 0.6948, 0.8118, 0.9185], ["O", 0.3609, 0.7945, 0.6198], ["O", 0.8743, 0.9141, 0.9429], ["O", 0.646, 0.1664, 0.8092], ["P", 0.0241, 0.7809, 0.2348], ["P", 0.1045, 0.3818, 0.6742], ["O", 0.3928, 0.2091, 0.4569], ["O", 0.8415, 0.665, 0.0435], ["O", 0.9117, 0.711, 0.8218], ["O", 0.6972, 0.0151, 0.9189], ["O", 0.4746, 0.5873, 0.7161], ["Mg", 0.9715, 0.0447, 0.9348], ["P", 0.1493, 0.7964, 0.7788], ["O", 0.2227, 0.4019, 0.0598], ["Mg", 0.8687, 0.4975, 0.0846], ["Mg", 0.9724, 0.7542, 0.9806], ["O", 0.8422, 0.1335, 0.1778], ["P", 0.604, 0.1069, 0.9168], ["O", 0.8868, 0.1761, 0.9805], ["Mg", 0.499, 0.2026, 0.1304], ["P", 0.107, 0.1484, 0.7243], ["O", 0.8515, 0.5003, 0.2523], ["O", 0.7451, 0.3362, 0.8119], ["P", 0.5761, 0.6057, 0.6415], ["O", 0.0434, 0.0197, 0.4351], ["P", 0.4401, 0.5404, 0.4704], ["O", 0.219, 0.0697, 0.1492], ["O", 0.7393, 0.9097, 0.0948], ["O", 0.9504, 0.6881, 0.621], ["P", 0.7803, 0.4587, 0.8387], ["O", 0.6773, 0.526, 0.8713], ["P", 0.3489, 0.4008, 0.0217], ["O", 0.1675, 0.5918, 0.0024], ["Mg", 0.8339, 0.9811, 0.2151], ["O", 0.4922, 0.0636, 0.8949], ["Mg", 0.345, 0.062, 0.8241], ["P", 0.7508, 0.9081, 0.9696], ["O", 0.108, 0.8496, 0.2918], ["O", 0.0635, 0.4142, 0.3822], ["O", 0.8374, 0.8515, 0.6864], ["O", 0.805, 0.7969, 0.4563], ["P", 0.7117, 0.8522, 0.3866], ["Mg", 0.3272, 0.6418, 0.6593], ["O", 0.3604, 0.6875, 0.1097], ["O", 0.0635, 0.7457, 0.1202], ["O", 0.3037, 0.1922, 0.2717], ["O", 0.1246, 0.7909, 0.8994], ["O", 0.1656, 0.1807, 0.4692], ["O", 0.555, 0.6289, 0.1485], ["Mg", 0.2966, 0.1216, 0.5522], ["P", 0.1487, 0.5083, 0.0896], ["O", 0.3632, 0.4401, 0.9081], ["O", 0.2499, 0.0629, 0.946], ["O", 0.4348, 0.5836, 0.3507], ["P", 0.9268, 0.7728, 0.7126], ["O", 0.9968, 0.4007, 0.6102], ["O", 0.8308, 0.509, 0.7392], ["Mg", 0.026, 0.5179, 0.2775], ["P", 0.7911, 0.4944, 0.364], ["Mg", 0.6437, 0.3856, 0.5195], ["O", 0.0393, 0.8405, 0.7222], ["O", 0.3042, 0.9942, 0.3219], ["O", 0.6829, 0.7715, 0.2901], ["O", 0.7769, 0.377, 0.4129], ["O", 0.5397, 0.3442, 0.8002], ["O", 0.2017, 0.3589, 0.6026], ["O", 0.3207, 0.3707, 0.3482], ["Mg", 0.7759, 0.7564, 0.157], ["P", 0.4563, 0.6194, 0.0741], ["O", 0.4851, 0.617, 0.9557], ["Mg", 0.1876, 0.3474, 0.4427], ["P", 0.0498, 0.1315, 0.4857], ["O", 0.6182, 0.1741, 0.0199], ["O", 0.0762, 0.9919, 0.0356], ["O", 0.6428, 0.5042, 0.6279], ["P", 0.3879, 0.2623, 0.3452], ["O", 0.0813, 0.2726, 0.7471], ["O", 0.1108, 0.4772, 0.7521], ["O", 0.1875, 0.5425, 0.2054], ["O", 0.4276, 0.0655, 0.1681], ["O", 0.0447, 0.1118, 0.6181], ["O", 0.4057, 0.4891, 0.1062], ["O", 0.8707, 0.5459, 0.4482], ["O", 0.3939, 0.2918, 0.052], ["Mg", 0.9731, 0.5424, 0.6951], ["Mg", 0.5075, 0.4968, 0.8494], ["Mg", 0.3318, 0.5044, 0.2576], ["P", 0.8453, 0.2149, 0.0879], ["O", 0.8168, 0.3289, 0.111], ["O", 0.6522, 0.2731, 0.6364], ["O", 0.6402, 0.7054, 0.6757], ["O", 0.5207, 0.6328, 0.5234], ["O", 0.7479, 0.9604, 0.3401], ["O", 0.9986, 0.6799, 0.3092], ["O", 0.6793, 0.5466, 0.3605], ["Mg", 0.2179, 0.7406, 0.0494], ["Mg", 0.757, 0.6678, 0.9029], ["O", 0.1886, 0.6934, 0.7262], ["O", 0.6189, 0.8606, 0.469], ["Mg", 0.9212, 0.6926, 0.4556], ["P", 0.2005, 0.9982, 0.039], ["P", 0.3148, 0.9052, 0.6403], ["P", 0.3208, 0.0706, 0.2277], ["O", 0.0302, 0.4735, 0.1089], ["P", 0.6377, 0.2862, 0.7567], ["O", 0.4953, 0.4313, 0.4787], ["O", 0.0566, 0.0838, 0.8132]]}, "structure_after_r2scan": {"lattice_angstrom": [[11.548, 0.248, -0.204], [0.248, 11.82, 0.231], [-0.204, 0.231, 12.269]], "sites_fractional": [["O", 0.8905, 0.8495, 0.206], ["Mg", 0.1599, 0.9541, 0.4161], ["O", 0.2403, 0.8983, 0.772], ["O", 0.2349, 0.1438, 0.7477], ["Mg", 0.9323, 0.3942, 0.4755], ["O", 0.2959, 0.5824, 0.5294], ["Mg", 0.6921, 0.8333, 0.586], ["O", 0.2765, 0.8682, 0.1017], ["O", 0.9497, 0.229, 0.5005], ["Mg", 0.5448, 0.6799, 0.3082], ["O", 0.2446, 0.9559, 0.568], ["O", 0.8806, 0.4105, 0.9195], ["O", 0.5176, 0.2739, 0.3293], ["O", 0.4032, 0.9946, 0.6969], ["O", 0.6884, 0.8074, 0.8856], ["O", 0.367, 0.7848, 0.6516], ["O", 0.8826, 0.8889, 0.9498], ["O", 0.6731, 0.1515, 0.7561], ["P", 0.0137, 0.7978, 0.2349], ["P", 0.1457, 0.394, 0.6608], ["O", 0.4019, 0.2084, 0.4919], ["O", 0.8253, 0.6434, 0.032], ["O", 0.931, 0.7082, 0.8085], ["O", 0.7182, 0.0136, 0.898], ["O", 0.4816, 0.5712, 0.7111], ["Mg", 0.9717, 0.0372, 0.9629], ["P", 0.1431, 0.8128, 0.795], ["O", 0.2309, 0.4025, 0.0467], ["Mg", 0.8577, 0.469, 0.0689], ["Mg", 0.9676, 0.7245, 0.9752], ["O", 0.6762, 0.143, 0.1429], ["P", 0.6384, 0.1203, 0.8747], ["O", 0.8596, 0.1156, 0.0601], ["Mg", 0.5239, 0.1843, 0.1923], ["P", 0.1042, 0.1687, 0.753], ["O", 0.8269, 0.5295, 0.2341], ["O", 0.7799, 0.3258, 0.7552], ["P", 0.5776, 0.6015, 0.6292], ["O", 0.0107, 0.017, 0.4755], ["P", 0.4074, 0.5627, 0.4724], ["O", 0.2493, 0.0619, 0.1715], ["O", 0.7113, 0.8894, 0.0707], ["O", 0.9627, 0.7157, 0.6125], ["P", 0.8174, 0.4411, 0.8129], ["O", 0.7014, 0.5053, 0.8353], ["P", 0.3693, 0.3863, 0.0358], ["O", 0.1184, 0.5902, 0.9862], ["Mg", 0.7851, 0.9928, 0.1798], ["O", 0.5141, 0.1049, 0.8894], ["Mg", 0.3583, 0.0583, 0.8426], ["P", 0.7497, 0.8899, 0.9532], ["O", 0.0907, 0.8761, 0.2938], ["O", 0.0509, 0.4166, 0.3712], ["O", 0.8211, 0.866, 0.686], ["O", 0.7983, 0.8217, 0.4535], ["P", 0.6962, 0.8681, 0.3749], ["Mg", 0.3103, 0.6239, 0.6826], ["O", 0.3554, 0.6659, 0.0035], ["O", 0.056, 0.7504, 0.1267], ["O", 0.3343, 0.1693, 0.3032], ["O", 0.1217, 0.8072, 0.9147], ["O", 0.1575, 0.161, 0.4778], ["O", 0.5215, 0.6645, 0.1495], ["Mg", 0.2953, 0.136, 0.5889], ["P", 0.1393, 0.5031, 0.0785], ["O", 0.4005, 0.4066, 0.9209], ["O", 0.2834, 0.0394, 0.9739], ["O", 0.3974, 0.6061, 0.3505], ["P", 0.9251, 0.7895, 0.7078], ["O", 0.0444, 0.4513, 0.5946], ["O", 0.8872, 0.5017, 0.7316], ["Mg", 0.0119, 0.5304, 0.2682], ["P", 0.7714, 0.5059, 0.3463], ["Mg", 0.6232, 0.3898, 0.474], ["O", 0.0331, 0.871, 0.731], ["O", 0.3128, 0.9628, 0.3511], ["O", 0.676, 0.7767, 0.2868], ["O", 0.7748, 0.3815, 0.3884], ["O", 0.5594, 0.3323, 0.7573], ["O", 0.2291, 0.3277, 0.5932], ["O", 0.3132, 0.3577, 0.3503], ["Mg", 0.7711, 0.7336, 0.1589], ["P", 0.4651, 0.6129, 0.0528], ["O", 0.5525, 0.5804, 0.9677], ["Mg", 0.173, 0.3291, 0.4343], ["P", 0.0344, 0.1313, 0.5175], ["O", 0.6899, 0.2133, 0.9484], ["O", 0.0943, 0.9918, 0.0586], ["O", 0.652, 0.5021, 0.5977], ["P", 0.4, 0.2553, 0.3771], ["O", 0.0857, 0.3019, 0.7419], ["O", 0.194, 0.4843, 0.7322], ["O", 0.1974, 0.5548, 0.1791], ["O", 0.4657, 0.0325, 0.2175], ["O", 0.0489, 0.1139, 0.6504], ["O", 0.4209, 0.4873, 0.1093], ["O", 0.8495, 0.5609, 0.4331], ["O", 0.4113, 0.2802, 0.0961], ["Mg", 0.0287, 0.5808, 0.7153], ["Mg", 0.5307, 0.468, 0.8386], ["Mg", 0.3352, 0.4926, 0.2583], ["P", 0.7592, 0.2037, 0.0685], ["O", 0.7818, 0.3211, 0.0978], ["O", 0.666, 0.2694, 0.5856], ["O", 0.6416, 0.7026, 0.6646], ["O", 0.5025, 0.6459, 0.5189], ["O", 0.7211, 0.9799, 0.32], ["O", 0.9971, 0.6919, 0.3136], ["O", 0.6439, 0.5448, 0.3458], ["Mg", 0.2086, 0.7341, 0.0512], ["Mg", 0.7036, 0.6463, 0.9143], ["O", 0.17, 0.7001, 0.7453], ["O", 0.5943, 0.8707, 0.4512], ["Mg", 0.9172, 0.7046, 0.4556], ["P", 0.2246, 0.984, 0.0687], ["P", 0.322, 0.9032, 0.6606], ["P", 0.3473, 0.0426, 0.2628], ["O", 0.0278, 0.4538, 0.1171], ["P", 0.6628, 0.2818, 0.7048], ["O", 0.4604, 0.4449, 0.4827], ["O", 0.0428, 0.1264, 0.8494]]}, "run_times": ["r²SCAN and HSE06 on the channel's crystal in our DFT code (8 atoms): 26 s on 16 vCPUs (Intel Xeon).", "melt, quench and vibrations of the glass with PET-MAD, 6 runs (121 atoms): 3,923 to 8,839 s each on 4 vCPUs (AMD EPYC).", "r²SCAN relaxation of the glass in our DFT code, 6 runs (121 atoms): 111 to 966 s each on 16 vCPUs (AMD EPYC, Intel Xeon).", "levels of the glass in our DFT code, once with HSE06 and twice with dielectric-dependent PBE0, 6 runs (121 atoms): 343 to 695 s each on 16 vCPUs (AMD EPYC, Intel Xeon).", "melt and quench of the insulator on the channel with PET-MAD, 10 runs (236 atoms): 563 to 3,127 s each on 16 vCPUs (AMD EPYC, Intel Xeon).", "r²SCAN relaxation of the stack in our DFT code, 10 runs (236 atoms): 130 to 416 s each on 16 vCPUs (AMD EPYC, Intel Xeon)."]}